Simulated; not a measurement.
{"formula": "Y2FeAuC", "space_group": "P4/mmm", "property": "plasma frequency and Fermi velocity", "method": {"name": "r²SCAN", "program": "The DFT code and BoltzTraP2 26.3.1", "known_error": "In our tests on 28 metals, its plasma frequencies missed the measured ones by 13% in the median and were mostly too high, most of all in the magnets Fe and FeSn, at 1.7 and 2.6 times the measured."}, "notes": ["BoltzTraP2 interpolated the bands from 1764 irreducible k-points. The sums over the Fermi surface are at 300 K, without spin–orbit coupling. The plasma frequency is Drude's, unscreened. All electrons are taken to have one mean free path λ, which isn't calculated. Correlations that make electrons heavier are left out.", "These are the figures of the magnetic order that is given, and can change much with that order.", "The remaining notes are on the crystal's structure and ground state.", "r²SCAN can give a metal moments that are too large, or that the real one lacks, and can choose the wrong order."], "structure": {"cell": {"a": 4.981, "c": 3.738}, "sites": [["Y", "2e", 0, 0.5, 0.5], ["Fe", "1a", 0, 0, 0], ["Au", "1c", 0.5, 0.5, 0], ["C", "1b", 0, 0, 0.5]], "relaxed_in": "r²SCAN", "starting_structure": "a calculated one from the Alexandria database"}, "values": {"plasma_frequency_eV": 3.06, "rms_fermi_velocity_1e5_m_per_s": 4.35, "resistivity_times_mean_free_path_1e-16_ohm_m2": 24.5, "lowest_plasma_frequency_eV": 2.97, "highest_plasma_frequency_eV": 3.23, "resistivity_times_mean_free_path_along_best_axis_1e-16_ohm_m2": 24.3, "resistivity_times_mean_free_path_along_worst_axis_1e-16_ohm_m2": 24.8}, "ground_state": {"method": "r²SCAN", "program": "dft", "energy_above_hull_meV_per_atom": 0, "magnetic_order": "antiferromagnetic"}, "notes_on_the_results": {"notes": ["The plasma frequency is 2.97 eV in the ab plane and 3.23 along c, with a root mean square of 3.06. On their own k-mesh, these sums have 0.35 states per eV and atom at the Fermi level.", "The resistivity times λ is 24.3 × 10⁻¹⁶ Ω m² in the ab plane and 24.8 along c, with a harmonic mean of 24.5."]}, "run_times": {"this_property": ["r²SCAN single point with band energies, 11 runs (10 atoms, 490 k-points, spin-polarised): from 15 s (bands at 50 k-points) to 36 s (bands at 588 k-points) on 16 vCPUs (AMD EPYC), summing to 4.8 min.", "BoltzTraP2, band interpolation and Boltzmann transport, 5 runs (10 atoms, 12 bands): from 5 s (50 irreducible k-points) to 28 s (1,764 irreducible k-points) on 4 vCPUs (Intel Xeon), summing to 51 s.", "Together these used 81 vCPU-minutes."]}}